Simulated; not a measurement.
{"material": "amorphous Ta₂O₅", "defect": "Te in place of Ta", "method": "These results are calculated by density functional theory, in the hybrid HSE06 unless a key names another functional. The film is modelled by 6 periodic cells, with no surface, which were chosen from 8 for a low energy and a wide gap. First the learned potential PET-MAD-S 1.6 quenched them from the melt at about 70 K/ps, with springs to keep hot anions from pairing. r²SCAN then aged each by keeping whichever of over 100 local disturbances lowered it, and r²SCAN+rVV10 relaxed it to zero stress. Plain r²SCAN then relaxed its atoms once more. Each site is a random Ta atom of a cell. The film only relaxes about the defect, and isn't melted or annealed with it, so an impurity that was there during growth may be bonded otherwise. Our plane-wave PAW DFT code relaxed each charge at fixed volume and spin, first in r²SCAN (500 eV) from distorted starts and from the neighbouring charges' structures, and then in HSE06 (450 eV) from the best of those, at Γ. Spin–orbit coupling and zero-point motion are left out. Charged cells have Kumagai and Oba's correction, and vertical levels that of Gake et al., both in our own code, with the film's dielectric constants from perturbation theory in r²SCAN, at Γ in one to three of its cells.", "known_error": "In our tests, mostly on vacancies, H and main-group guests in oxides and nitrides, a site's thermodynamic level in HSE06 moved by 0.05 eV in VASP at the same structures (root mean square), by 0.2 in a cell four times as large, and by 0.2 with 60% more starts, which moved a mean of six sites by 0.1. Most hardly moved, and a few by 1 eV or more. Those starts moved HSE06's vertical levels by 0.4 eV, and formation energies in both HSE06 and r²SCAN by 0.2, apart from two sites in Si₃N₄. Where we compared them, HSE06's gaps of such cells lay from about 1.5 eV under measured ones (SiO₂ and AlN) to about 1 over (Nb₂O₅), so whether a level near an edge is in a real film's gap isn't settled.", "check_against_measurements": "In HSE06, eleven vertical levels in amorphous oxides were 0.9 eV from measured absorption, photoemission and detrapping energies (root mean square), which misses our bar of 0.6, though an absorption also has the attraction that these leave out. The error in a change was 1.2 eV, against 2.1 for predicting none. HSE06's thermodynamic levels in two silicate glasses failed against redox potentials in melts: under 80% of pairs were in order, and changes were worse than predicting none. A melt compensates each charge and these cells don't, and the errors follow the defect's charge, by about 1 eV for each unit.", "definitions": "A level is the Fermi level at which two relaxed charges are equal in energy, whatever barrier lies between them. A vertical level keeps the atoms of its first charge, and has no attraction between electron and hole. Each method's edges are its own highest filled and lowest empty levels of the same cell with nothing added. They can be tail states, and they and the film's own traps can lie on the miscoordinated atoms that a fast quench leaves. U is the level at which a charge gains an electron less that at which it loses one. It is given only at sites where every carrier is on or beside the defect, and the spin on the Te changes in both steps with no bond between anions made or broken, so its mean needn't be the difference of the mean levels. A carrier counts as spread if under about half of it lies in a sphere of 15 atoms' volume. So small a cell can't hold a shallow, hydrogen-like state. A state with no unpaired electron is spin-restricted. Each method has its own state of each charge, which is the lowest that it found, except that one with a spread carrier has to be 0.7 eV lower to count, and one with a carrier trapped elsewhere 0.5 eV. Charges that weren't tried can be lower, as the film itself can trap further carriers. A bond is any contact within 0.45 Å of the covalent radii's sum that no third atom bridges at over 80°. Formation energies have the Fermi level at the method's own valence edge, and exchange atoms with trigonal Te and bcc Ta. They leave out what the glass itself gained, where undoing the defect shows a gain. If the Te held all the change, its formal valence would be the charge plus 5. An atom's spin or share is that in its Voronoi cell.", "charges_tried": ["+1", "0", "−1"], "site": "1 of 6", "place_angstrom": [9.0, 7.9, 3.32], "bonds_of_the_Ta_that_was_there_in_r2scan": "O at 1.87, O at 1.95, O at 2.00, O at 2.02, O at 2.03, O at 2.04 Å", "the_host_cells_atoms_by_number_of_bonds_in_r2scan": {"O": {"2": 53, "3": 22}, "Ta": {"5": 9, "6": 20, "7": 1}}, "structure_before_relaxing_made_from_the_r2scan_host": {"lattice_angstrom": [[11.413, -0.349, -0.217], [-0.349, 11.32, 0.13], [-0.217, 0.13, 11.125]], "positions_angstrom": {"O1": [8.39, 8.03, 9.64], "O2": [5.21, 3.06, 1.51], "O3": [7.69, 10.3, 8.72], "O4": [4.25, 1.83, 8.13], "O5": [6.27, 1.08, 4.28], "O6": [5.85, 6.81, 9.1], "O7": [4.13, 5.44, 6.31], "O8": [10.69, 1.02, 4.06], "O9": [8.63, 0.53, 6.04], "O10": [5.92, 9.08, 10.5], "O11": [3.2, 9.25, 10.87], "O12": [-0.06, 3.34, 7.17], "O13": [9.57, 10.36, 0.02], "O14": [6.86, 10.73, 1.04], "O15": [0.57, 10.47, 2.25], "O16": [1.5, 1.7, 1.94], "O17": [8.65, 8.27, 1.44], "O18": [6.28, 3.87, 9.94], "O19": [6.14, 5.51, 0.68], "O20": [3.11, 7.39, 8.04], "O21": [9.28, 5.94, 2.8], "O22": [1.87, -0.03, 10.65], "O23": [9.98, 3.54, 9.46], "O24": [7.25, 4.32, 3.04], "O25": [9.88, 3.52, 2.8], "O26": [8.43, 2.85, 4.96], "O27": [3.79, 1.83, 3.54], "O28": [4.26, 0.06, 5.82], "O29": [0.79, 9.4, 8.11], "O30": [2.76, 4.32, 2.14], "O31": [4.85, 0.27, 10.2], "O32": [7.99, 2.65, 7.74], "O33": [5.07, 8.6, 1.82], "O34": [8.62, 4.3, 0.26], "O35": [10.56, 4.83, 5.13], "O36": [10.38, 7.06, 7.51], "O37": [-0.1, 9.56, 10.89], "O38": [4.64, -0.11, 1.82], "O39": [7.36, 7.9, 7.12], "O40": [9.51, 7.58, 5.26], "O41": [2.03, 5.76, 4.74], "O42": [10.84, 8.05, 3.03], "O43": [1.51, 5.67, 7.2], "O44": [3.31, 2.27, -0.01], "O45": [3.38, 6.04, 10.67], "O46": [-0.06, 10.22, 5.11], "O47": [5.37, 9.81, 4.08], "O48": [7.79, 2.05, 1.37], "O49": [1.08, 4.5, 9.56], "O50": [0.58, 5.94, 2.25], "O51": [5.66, 3.14, 6.14], "O52": [4.26, 6.37, 3.05], "O53": [8.23, 5.36, 8.29], "O54": [10.3, 0.76, 1.53], "O55": [6.51, 0.71, 7.27], "O56": [1.75, 1.97, 8.68], "O57": [1.31, 8.18, 5.63], "O58": [0.87, 3.44, 4.14], "O59": [4.16, 7.89, 5.22], "O60": [0.0, 1.75, 10.65], "O61": [-0.08, 3.71, 1.16], "O62": [7.08, 7.5, 3.71], "O63": [2.76, 10.75, 8.67], "O64": [1.24, 7.51, 9.92], "O65": [10.34, 6.47, 0.13], "O66": [8.16, 1.45, 9.95], "O67": [2.15, 7.98, 2.87], "O68": [8.76, 9.84, 3.85], "O69": [7.89, 5.47, 5.55], "O70": [9.85, 9.88, 6.76], "O71": [5.2, 9.53, 7.87], "O72": [10.32, 0.97, 8.2], "O73": [2.59, 10.44, 4.03], "O74": [3.85, 4.58, 8.75], "O75": [2.52, 3.27, 6.22], "Ta76": [1.1, 9.34, 3.69], "Ta77": [3.37, 2.61, 1.91], "Ta78": [4.61, 0.02, 3.74], "Ta79": [1.64, 9.44, 9.86], "Ta80": [-0.04, 2.52, 2.77], "Ta81": [3.16, 1.22, 9.7], "Ta82": [8.88, 4.51, 4.22], "Ta83": [5.29, 7.96, 3.55], "Ta84": [5.01, 10.03, 0.52], "Ta85": [5.13, 5.49, 10.12], "Ta86": [-0.27, 8.85, 6.7], "Ta87": [9.63, 10.88, 5.09], "Ta88": [9.72, 8.22, -0.1], "Ta89": [4.08, 3.7, 7.03], "Ta90": [6.92, 3.82, 1.33], "Ta91": [2.92, 6.97, 6.23], "Ta92": [0.11, 2.85, 9.08], "Ta93": [0.8, 4.33, 5.88], "Ta94": [10.36, 4.92, 1.32], "Ta95": [4.39, 11.24, 7.65], "Ta96": [8.16, 3.8, 9.28], "Ta97": [2.38, 6.06, 2.94], "Ta98": [8.63, 6.63, 6.84], "Ta99": [8.56, 0.57, 0.56], "Ta100": [8.53, 0.69, 8.09], "Ta101": [6.61, 8.67, 8.83], "Ta102": [0.32, 0.05, 0.55], "Ta103": [2.12, 6.02, 9.21], "Ta104": [7.01, 1.89, 5.72], "Te105": [9.0, 7.9, 3.32]}}, "gap_in_hse06_ev": 4.85, "gap_in_r2scan_ev": 3.75, "levels": [{"charges": "+1/0", "above_valence_edge_in_hse06_ev": 3.37, "below_conduction_edge_in_hse06_ev": 1.48, "above_valence_edge_in_r2scan_ev": 2.53}, {"charges": "0/−1", "above_valence_edge_in_hse06_ev": 2.28, "below_conduction_edge_in_hse06_ev": 2.58, "above_valence_edge_in_r2scan_ev": 1.61}, {"charges": "+1/−1", "above_valence_edge_in_hse06_ev": 2.82, "below_conduction_edge_in_hse06_ev": 2.03, "above_valence_edge_in_r2scan_ev": 2.07}], "vertical_levels": [{"from_charge": "+1", "to_charge": "0", "above_valence_edge_in_hse06_ev": 4.73, "below_conduction_edge_in_hse06_ev": 0.12}, {"from_charge": "0", "to_charge": "+1", "above_valence_edge_in_hse06_ev": 1.73, "below_conduction_edge_in_hse06_ev": 3.12}, {"from_charge": "0", "to_charge": "−1", "above_valence_edge_in_hse06_ev": 3.72, "below_conduction_edge_in_hse06_ev": 1.13}, {"from_charge": "−1", "to_charge": "0", "above_valence_edge_in_hse06_ev": 0.94, "below_conduction_edge_in_hse06_ev": 3.92}], "u_by_charge_in_hse06_ev": {"0": -1.1}, "states_in_hse06": [{"charge": "+1", "unpaired_electrons": 0, "lowest_of_the_charges_tried_at_fermi_levels": "below 2.82 eV", "formation_energy_in_r2scan_ev": 5.75, "correction_included_in_hse06_ev": 0.07, "bonds_of_the_added_Te": "O at 1.85, O at 1.90, O at 1.90, O at 1.91, O at 1.95, O at 1.96 Å", "unpaired_electrons_tried_in_either_method": [0], "starts": {"HSE06": 1, "r²SCAN": 7}, "largest_force_ev_per_angstrom": 0.033}, {"charge": "0", "unpaired_electrons": 1, "carriers": "on or beside the defect", "formation_energy_in_r2scan_ev": 8.27, "bonds_of_the_added_Te": "O at 1.89, O at 1.97, O at 2.03, O at 2.07, O at 2.10, O at 2.13 Å", "atoms_with_most_spin": [{"atom": "Te105", "spin": 0.24}, {"atom": "O62", "spin": 0.16, "from_the_added_atom_angstrom": 2.1, "bonds": "Ta at 1.83, Te at 2.10 Å"}, {"atom": "O40", "spin": 0.12, "from_the_added_atom_angstrom": 2.1, "bonds": "Te at 2.07, Ta at 2.07, Ta at 2.19 Å"}], "unpaired_electrons_tried_in_either_method": [1], "starts": {"HSE06": 2, "r²SCAN": 10}, "largest_force_ev_per_angstrom": 0.022}, {"charge": "−1", "unpaired_electrons": 0, "carriers": "on or beside the defect", "lowest_of_the_charges_tried_at_fermi_levels": "above 2.82 eV", "formation_energy_in_r2scan_ev": 9.89, "correction_included_in_hse06_ev": 0.04, "bonds_of_the_added_Te": "O at 1.86, O at 2.00, O at 2.13, O at 2.20, O at 2.23 Å", "unpaired_electrons_tried_in_either_method": [0, 2], "starts": {"HSE06": 1, "r²SCAN": 17}, "largest_force_ev_per_angstrom": 0.047, "relaxed_positions_of_atoms_that_moved_over_0.15_angstrom": {"O36": [10.37, 7.16, 7.68], "O40": [9.65, 7.63, 5.43], "O50": [0.59, 5.94, 2.06], "O52": [4.1, 6.36, 2.87], "O62": [6.65, 7.2, 3.86], "O68": [8.8, 10.0, 3.86], "O69": [8.04, 5.53, 5.53], "Ta83": [5.09, 7.91, 3.54]}}]}